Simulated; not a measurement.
{"formula": "MnGeO", "space_group": "Pmn2_1", "property": "Bader charges", "method": {"name": "r²SCAN, with Bader's analysis of the density", "program": "our DFT code", "known_error": "In our tests on over 100 crystals, our DFT code's and VASP's mean charges of an element differed by 0.01 e in the median, and by about 0.3 e at most, in perchlorates, where our DFT code's match a calculation with all the electrons."}, "notes": ["A Bader charge is not an oxidation state: in a salt it's usually smaller, and in an alloy it also counts how the atoms share the space.", "Our own script averages the atoms' charges, and gives any maximum of the density on a bond between two like atoms of a non-metal or metalloid to those atoms.", "Electrons between the atoms, as in an electride, count as an atom's unless the density has a maximum there.", "The remaining notes are on the crystal's structure and ground state.", "Without a U, r²SCAN can turn an insulating oxide or halide with moments into a metal.", "r²SCAN can give a metal moments that are too large, or that the real one lacks, and can choose the wrong order.", "r²SCAN's large moments on Mn made several metals' volumes over 5% too large in our tests."], "structure": {"cell": {"a": 3.023, "b": 5.806, "c": 4.674}, "sites": [["Mn", "2a", 0, 0.1841, 0], ["Ge", "2a", 0, 0.6376, 0.096], ["O", "2a", 0, 0.8686, 0.7958]], "relaxed_in": "r²SCAN", "starting_structure": "a calculated one from the Alexandria database"}, "values": {"mean_charges_e": {"Mn": 1.18, "Ge": 0.13, "O": -1.31}, "mean_basin_volumes_Å3": {"Mn": 10.7, "Ge": 18.3, "O": 12.0}}, "ground_state": {"method": "r²SCAN", "program": "our DFT code", "energy_above_hull_meV_per_atom": 272, "magnetic_order": "antiferromagnetic"}, "run_times": {"this_property": ["Our DFT code, r²SCAN single point with Bader charges (12 atoms, 528 k-points, spin-polarised): 35 s on 16 vCPUs (AMD EPYC)."]}}